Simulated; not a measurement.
{"material": "amorphous Ta₂O₅ on GaSb", "family": "amorphous insulators on silicon, germanium and other cubic channels", "design": {"channel": "GaSb", "host": "Ta", "guest": null, "share": 0.4, "nitrogen": 0}, "what": "one periodic stack of amorphous Ta₂O₅ and GaSb(001), with two interfaces", "formula": "Ga48Ta42O117Sb40", "method": "A stack is periodic, with two abrupt interfaces on GaSb(001), and has no native oxide, interlayer, hydrogen or fixed charge. Both of the channel's faces end in Ga. The insulator has just enough extra anions to take the electrons of the faces' cut bonds. The insulator was melted and quenched between the faces by the learned potential PET-MAD, with every mass set to 25 u, under restraints that keep the channel whole, its back bonds free of anions, the anions apart and the film unpolarised. Then r²SCAN relaxed it for up to about eight steps at one k-point, with the channel's inner planes held, and lined up the two sides by the potentials at their atoms. The insulator's edges are medians over 6 cells of the glass alone, which PET-MAD quenched and r²SCAN relaxed. They are from PBE0 with 1/ε∞ of exact exchange, in one snapshot of PET-MAD's zero-point and 300 K vibrations. The channel's edges are HSE06's at r²SCAN's lattice, with the valence edge raised as spin–orbit coupling raises r²SCAN's. The code is our DFT code, but for the channel's lattice and spin–orbit shift and the glass's ε∞, which are VASP's.", "check_against_measurements": {"summary": "This method failed its check, against internal photoemission from one group on 12 channels and photoemission from seven groups on silicon. Between channels, a change in the insulator's conduction edge over the channel's valence edge was 0.68 eV off (root mean square), where 0.5 was allowed and predicting no change gives 0.70. A change of insulator was 0.69 eV off for electrons, against 0.64, and 0.87 for holes, against 0.92. Without silica, both were about twice as far off as predicting no change. Against internal photoemission, the conduction edges of insulators other than silica lay 0.5 eV too low on silicon, on average, and 0.5 eV too high on germanium. Barriers for holes were 0.7 eV too high on average, and Al₂O₃'s and HfO₂'s on silicon 0.9 to 2.3 eV too high. Nine of the alloy channels weren't compared, SiGe among them. The channel's gap, which the barrier for electrons subtracts, is unchecked, as are the density, the permittivity and the bonds.", "properties": {}}, "caveats": ["The potential feels no long-range field, and it sets where the ions near the interface end up, and so the interface's dipole. Melting eight pairs again in r²SCAN moved their mean barriers by up to 0.7 eV, and the standard errors leave that out.", "A stack has a gap if r²SCAN gives it over 0.3 eV at its one k-point. The others are averaged in, and the mean is unsound if they are the majority.", "By our own rule, a cell is partly crystallised if its cations' strongest Bragg peak is over half a perfect crystal's. Glassy ones have 0.15 to 0.4 of it, and some lie between.", "The hybrid's gaps of these glasses can miss those of real films by about 2 eV either way. Silica's is 9.9 eV against a measured 8.9 (Afanas'ev and Stesmans, 2000)."], "this_stack": {"electron_barrier_ev": 1.051, "hole_barrier_ev": 4.112, "r2scan_gap_at_one_k_point_ev": 0.971}, "mean_of_all_stacks": {"electron_barrier_ev": 1.364, "hole_barrier_ev": 3.799, "percent_with_a_gap": 100.0}, "partly_crystallised": false, "strongest_bragg_peak_of_the_cations": 0.239, "mean_atom_of_the_channel_faces": {"bonds_to_insulator_anions": 2.062, "bonds_to_insulator_cations": 0.0, "bonds_along_the_face": 0.0, "share_with_under_four_bonds": 0.062}, "largest_force_left_ev_angstrom": 0.118, "quench_ps": 14.1, "structure_from_learned_potential": {"lattice_angstrom": [[12.272, 0.0, 0.0], [0.0, 12.272, 0.0], [0.0, 0.0, 33.757]], "sites_fractional": [["Ga", 0.0433, 0.0471, 0.4553], ["Ga", 0.2435, 0.246, 0.4471], ["Ga", 0.9781, 0.4653, 0.4653], ["Ga", 0.2508, 0.7992, 0.453], ["Ga", 0.4662, 0.971, 0.4529], ["Ga", 0.7755, 0.3001, 0.4399], ["Ga", 0.4741, 0.5493, 0.4607], ["Ga", 0.7739, 0.7402, 0.469], ["Sb", 0.1208, 0.3851, 0.4098], ["Sb", 0.3768, 0.1215, 0.4057], ["Sb", 0.1223, 0.8997, 0.4041], ["Sb", 0.3599, 0.6467, 0.4074], ["Sb", 0.6041, 0.3918, 0.4099], ["Sb", 0.8772, 0.1275, 0.4117], ["Sb", 0.6329, 0.8679, 0.4168], ["Sb", 0.8793, 0.6175, 0.4161], ["Ga", 0.0012, 0.2522, 0.3645], ["Ga", 0.2544, 0.0063, 0.3595], ["Ga", 0.997, 0.749, 0.3666], ["Ga", 0.25, 0.5033, 0.364], ["Ga", 0.5059, 0.2525, 0.3634], ["Ga", 0.7474, 0.9972, 0.3668], ["Ga", 0.5065, 0.7556, 0.3654], ["Ga", 0.7484, 0.5002, 0.3661], ["Sb", 0.125, 0.125, 0.3181], ["Sb", 0.375, 0.375, 0.3181], ["Sb", 0.125, 0.625, 0.3181], ["Sb", 0.375, 0.875, 0.3181], ["Sb", 0.625, 0.125, 0.3181], ["Sb", 0.875, 0.375, 0.3181], ["Sb", 0.625, 0.625, 0.3181], ["Sb", 0.875, 0.875, 0.3181], ["Ga", 0.0, 0.0, 0.2727], ["Ga", 0.25, 0.25, 0.2727], ["Ga", 0.0, 0.5, 0.2727], ["Ga", 0.25, 0.75, 0.2727], ["Ga", 0.5, 0.0, 0.2727], ["Ga", 0.75, 0.25, 0.2727], ["Ga", 0.5, 0.5, 0.2727], ["Ga", 0.75, 0.75, 0.2727], ["Sb", 0.125, 0.375, 0.2272], ["Sb", 0.375, 0.125, 0.2272], ["Sb", 0.125, 0.875, 0.2272], ["Sb", 0.375, 0.625, 0.2272], ["Sb", 0.625, 0.375, 0.2272], ["Sb", 0.875, 0.125, 0.2272], ["Sb", 0.625, 0.875, 0.2272], ["Sb", 0.875, 0.625, 0.2272], ["Ga", 0.0, 0.25, 0.1818], ["Ga", 0.25, 0.0, 0.1818], ["Ga", 0.0, 0.75, 0.1818], ["Ga", 0.25, 0.5, 0.1818], ["Ga", 0.5, 0.25, 0.1818], ["Ga", 0.75, 0.0, 0.1818], ["Ga", 0.5, 0.75, 0.1818], ["Ga", 0.75, 0.5, 0.1818], ["Sb", 0.125, 0.125, 0.1363], ["Sb", 0.375, 0.375, 0.1363], ["Sb", 0.125, 0.625, 0.1363], ["Sb", 0.375, 0.875, 0.1363], ["Sb", 0.625, 0.125, 0.1363], ["Sb", 0.875, 0.375, 0.1363], ["Sb", 0.625, 0.625, 0.1363], ["Sb", 0.875, 0.875, 0.1363], ["Ga", 0.9982, 0.0031, 0.0906], ["Ga", 0.2559, 0.2469, 0.0885], ["Ga", 0.0008, 0.4964, 0.0925], ["Ga", 0.2478, 0.7597, 0.0892], ["Ga", 0.4946, 0.9999, 0.0889], ["Ga", 0.7505, 0.2473, 0.0919], ["Ga", 0.501, 0.4984, 0.0884], ["Ga", 0.7463, 0.7483, 0.0907], ["Sb", 0.1189, 0.3726, 0.0463], ["Sb", 0.3678, 0.1151, 0.0402], ["Sb", 0.1313, 0.9003, 0.0424], ["Sb", 0.3675, 0.6278, 0.0445], ["Sb", 0.634, 0.3687, 0.0445], ["Sb", 0.8716, 0.1257, 0.0457], ["Sb", 0.6119, 0.861, 0.0448], ["Sb", 0.8672, 0.611, 0.0488], ["Ga", 0.9809, 0.2681, 0.997], ["Ga", 0.1784, 0.085, 0.9845], ["Ga", 0.0123, 0.7367, 0.0168], ["Ga", 0.2133, 0.5296, 0.0036], ["Ga", 0.5337, 0.2118, 0.0023], ["Ga", 0.7358, 0.9953, 0.0058], ["Ga", 0.4775, 0.7497, 0.9938], ["Ga", 0.7897, 0.458, 0.9977], ["O", 0.1301, 0.1077, 0.5778], ["O", 0.2936, 0.596, 0.7449], ["O", 0.6071, 0.0438, 0.8985], ["Ta", 0.6964, 0.8877, 0.8251], ["O", 0.3074, 0.3368, 0.8071], ["O", 0.362, 0.5925, 0.8468], ["O", 0.9633, 0.5129, 0.8603], ["O", 0.041, 0.9129, 0.8183], ["Ta", 0.0346, 0.3894, 0.5617], ["O", 0.2012, 0.9272, 0.8721], ["O", 0.0345, 0.9745, 0.5019], ["O", 0.3824, 0.0106, 0.8836], ["O", 0.4322, 0.5728, 0.6792], ["O", 0.6918, 0.2593, 0.8862], ["O", 0.4451, 0.0517, 0.7966], ["O", 0.6868, 0.7164, 0.5111], ["Ta", 0.8344, 0.2573, 0.8504], ["Ta", 0.4162, 0.7906, 0.5341], ["O", 0.772, 0.9145, 0.9613], ["Ta", 0.2978, 0.8755, 0.9249], ["O", 0.9503, 0.7743, 0.9671], ["O", 0.1171, 0.2971, 0.7667], ["Ta", 0.6613, 0.1575, 0.9296], ["Ta", 0.1868, 0.6423, 0.582], ["Ta", 0.0245, 0.8305, 0.5204], ["O", 0.9905, 0.3837, 0.7013], ["O", 0.0808, 0.352, 0.944], ["O", 0.5002, 0.0743, 0.4902], ["Ta", 0.2603, 0.8496, 0.6578], ["O", 0.9776, 0.1677, 0.7271], ["O", 0.0349, 0.4782, 0.5161], ["O", 0.0886, 0.5288, 0.6009], ["O", 0.5116, 0.1981, 0.8523], ["O", 0.1797, 0.0968, 0.744], ["Ta", 0.6361, 0.5988, 0.9221], ["Ta", 0.8426, 0.8273, 0.9241], ["O", 0.5215, 0.3821, 0.7136], ["Ta", 0.0308, 0.5642, 0.8154], ["O", 0.6103, 0.2027, 0.7547], ["O", 0.3539, 0.2472, 0.7403], ["Ta", 0.3892, 0.3185, 0.6903], ["O", 0.3249, 0.8069, 0.8152], ["Ta", 0.4487, 0.0849, 0.5422], ["O", 0.6249, 0.919, 0.7531], ["O", 0.6282, 0.4721, 0.8853], ["O", 0.4594, 0.9336, 0.5501], ["O", 0.2076, 0.3901, 0.883], ["O", 0.4783, 0.4947, 0.5531], ["O", 0.8939, 0.3736, 0.9718], ["O", 0.3693, 0.8684, 0.4796], ["O", 0.5833, 0.1442, 0.564], ["Ta", 0.0645, 0.0519, 0.7114], ["O", 0.6037, 0.5265, 0.4873], ["O", 0.5393, 0.8749, 0.8401], ["O", 0.8993, 0.7865, 0.4963], ["O", 0.9933, 0.926, 0.7311], ["O", 0.9099, 0.3282, 0.8901], ["O", 0.5729, 0.6697, 0.8719], ["O", 0.035, 0.3406, 0.6212], ["O", 0.4314, 0.2825, 0.5578], ["O", 0.6622, 0.5046, 0.6535], ["O", 0.4511, 0.3375, 0.6383], ["O", 0.604, 0.6845, 0.7119], ["O", 0.0236, 0.0515, 0.6549], ["O", 0.2308, 0.2269, 0.9791], ["Ta", 0.4354, 0.0732, 0.6545], ["O", 0.3851, 0.8504, 0.9684], ["O", 0.2516, 0.6817, 0.6343], ["O", 0.8638, 0.3736, 0.4711], ["Ta", 0.5404, 0.2554, 0.6002], ["Ta", 0.4506, 0.7177, 0.8475], ["O", 0.7171, 0.3253, 0.8182], ["O", 0.0865, 0.135, 0.8892], ["O", 0.1705, 0.5099, 0.8152], ["Ta", 0.5775, 0.5306, 0.6963], ["O", 0.1881, 0.9488, 0.6875], ["Ta", 0.6538, 0.3525, 0.7646], ["Ta", 0.2405, 0.2187, 0.7767], ["O", 0.8669, 0.1162, 0.8662], ["O", 0.8776, 0.4145, 0.5734], ["O", 0.8014, 0.3279, 0.7462], ["O", 0.2864, 0.4519, 0.9629], ["Ta", 0.0181, 0.4589, 0.6539], ["Ta", 0.9648, 0.8461, 0.7783], ["O", 0.8772, 0.5107, 0.6431], ["O", 0.0718, 0.7229, 0.5617], ["O", 0.4282, 0.3952, 0.872], ["O", 0.9232, 0.5703, 0.9418], ["O", 0.1753, 0.8879, 0.6121], ["O", 0.5287, 0.6606, 0.9536], ["Ta", 0.0533, 0.6852, 0.9324], ["O", 0.1242, 0.5566, 0.6793], ["Ta", 0.5072, 0.0473, 0.8529], ["O", 0.1798, 0.7815, 0.9325], ["O", 0.3937, 0.9157, 0.6513], ["Ta", 0.7629, 0.4638, 0.6056], ["O", 0.1344, 0.1587, 0.4746], ["O", 0.6641, 0.4966, 0.7421], ["Ta", 0.3559, 0.4159, 0.536], ["O", 0.6701, 0.7514, 0.7966], ["Ta", 0.2323, 0.3294, 0.9377], ["Ta", 0.9823, 0.4538, 0.9166], ["Ta", 0.1726, 0.828, 0.8304], ["O", 0.2996, 0.2135, 0.9043], ["Ta", 0.1764, 0.2009, 0.5308], ["O", 0.1078, 0.6364, 0.9886], ["O", 0.4592, 0.6733, 0.4992], ["O", 0.3802, 0.4532, 0.484], ["O", 0.8156, 0.1496, 0.9413], ["O", 0.2624, 0.5394, 0.5521], ["Ta", 0.2742, 0.5849, 0.688], ["O", 0.288, 0.7577, 0.5585], ["Ta", 0.2332, 0.0961, 0.8798], ["O", 0.949, 0.9568, 0.9174], ["Ta", 0.2971, 0.4456, 0.8446], ["O", 0.1078, 0.552, 0.9127], ["Ta", 0.5543, 0.0602, 0.7592], ["O", 0.9678, 0.6953, 0.7865], ["O", 0.4043, 0.0953, 0.6013], ["O", 0.651, 0.0374, 0.8164], ["O", 0.238, 0.1305, 0.8253], ["O", 0.7032, 0.5653, 0.5729], ["Ta", 0.9576, 0.3212, 0.7527], ["O", 0.6385, 0.0991, 0.9851], ["O", 0.9741, 0.4665, 0.7779], ["O", 0.2309, 0.0169, 0.9389], ["O", 0.2631, 0.7476, 0.702], ["O", 0.2757, 0.2911, 0.4985], ["O", 0.7468, 0.705, 0.9229], ["O", 0.9253, 0.2623, 0.8065], ["O", 0.8287, 0.8938, 0.7907], ["O", 0.282, 0.4222, 0.6885], ["O", 0.377, 0.784, 0.8903], ["O", 0.5499, 0.2499, 0.9481], ["O", 0.7012, 0.5089, 0.959], ["O", 0.564, 0.1548, 0.6455], ["Ta", 0.0692, 0.9963, 0.6048], ["O", 0.0302, 0.1373, 0.9678], ["O", 0.0226, 0.2546, 0.5368], ["O", 0.9621, 0.75, 0.8945], ["Ta", 0.5922, 0.6116, 0.5336], ["O", 0.1398, 0.7773, 0.4895], ["O", 0.7691, 0.8731, 0.8723], ["Ta", 0.5693, 0.3539, 0.8566], ["O", 0.9789, 0.9183, 0.5725], ["O", 0.1198, 0.6977, 0.8448], ["Ta", 0.5686, 0.7717, 0.7545], ["O", 0.4643, 0.688, 0.7863], ["O", 0.2961, 0.1003, 0.5319], ["O", 0.3355, 0.1771, 0.6706], ["O", 0.1974, 0.3368, 0.5614], ["Ta", 0.3152, 0.7457, 0.76], ["O", 0.5183, 0.7236, 0.5673], ["O", 0.1688, 0.8023, 0.771], ["O", 0.6682, 0.3411, 0.6], ["O", 0.4871, 0.0487, 0.7108], ["O", 0.543, 0.3982, 0.803], ["Ta", 0.9511, 0.1016, 0.9169], ["O", 0.4261, 0.8329, 0.7378]]}, "structure_after_r2scan": {"lattice_angstrom": [[12.272, 0.0, 0.0], [0.0, 12.272, 0.0], [0.0, 0.0, 33.757]], "sites_fractional": [["Ga", 0.0439, 0.0457, 0.4549], ["Ga", 0.2484, 0.244, 0.4464], ["Ga", 0.9828, 0.4636, 0.4647], ["Ga", 0.2548, 0.7963, 0.4514], ["Ga", 0.4704, 0.9688, 0.4516], ["Ga", 0.7759, 0.3024, 0.4416], ["Ga", 0.482, 0.5433, 0.4585], ["Ga", 0.7772, 0.7412, 0.4667], ["Sb", 0.1241, 0.3824, 0.4102], ["Sb", 0.3796, 0.1194, 0.4057], ["Sb", 0.1241, 0.8993, 0.4041], ["Sb", 0.3628, 0.6442, 0.4075], ["Sb", 0.6069, 0.3908, 0.4093], ["Sb", 0.8767, 0.1296, 0.413], ["Sb", 0.6368, 0.8666, 0.4166], ["Sb", 0.8826, 0.615, 0.4158], ["Ga", 0.0014, 0.2516, 0.3646], ["Ga", 0.255, 0.0069, 0.3591], ["Ga", 0.9972, 0.7484, 0.3664], ["Ga", 0.2503, 0.5033, 0.3636], ["Ga", 0.5066, 0.2528, 0.3629], ["Ga", 0.7495, 0.9989, 0.3665], ["Ga", 0.5072, 0.7554, 0.3651], ["Ga", 0.75, 0.5006, 0.3654], ["Sb", 0.125, 0.125, 0.3181], ["Sb", 0.375, 0.375, 0.3181], ["Sb", 0.125, 0.625, 0.3181], ["Sb", 0.375, 0.875, 0.3181], ["Sb", 0.625, 0.125, 0.3181], ["Sb", 0.875, 0.375, 0.3181], ["Sb", 0.625, 0.625, 0.3181], ["Sb", 0.875, 0.875, 0.3181], ["Ga", 0.0, 0.0, 0.2727], ["Ga", 0.25, 0.25, 0.2727], ["Ga", 0.0, 0.5, 0.2727], ["Ga", 0.25, 0.75, 0.2727], ["Ga", 0.5, 0.0, 0.2727], ["Ga", 0.75, 0.25, 0.2727], ["Ga", 0.5, 0.5, 0.2727], ["Ga", 0.75, 0.75, 0.2727], ["Sb", 0.125, 0.375, 0.2272], ["Sb", 0.375, 0.125, 0.2272], ["Sb", 0.125, 0.875, 0.2272], ["Sb", 0.375, 0.625, 0.2272], ["Sb", 0.625, 0.375, 0.2272], ["Sb", 0.875, 0.125, 0.2272], ["Sb", 0.625, 0.875, 0.2272], ["Sb", 0.875, 0.625, 0.2272], ["Ga", 0.0, 0.25, 0.1818], ["Ga", 0.25, 0.0, 0.1818], ["Ga", 0.0, 0.75, 0.1818], ["Ga", 0.25, 0.5, 0.1818], ["Ga", 0.5, 0.25, 0.1818], ["Ga", 0.75, 0.0, 0.1818], ["Ga", 0.5, 0.75, 0.1818], ["Ga", 0.75, 0.5, 0.1818], ["Sb", 0.125, 0.125, 0.1363], ["Sb", 0.375, 0.375, 0.1363], ["Sb", 0.125, 0.625, 0.1363], ["Sb", 0.375, 0.875, 0.1363], ["Sb", 0.625, 0.125, 0.1363], ["Sb", 0.875, 0.375, 0.1363], ["Sb", 0.625, 0.625, 0.1363], ["Sb", 0.875, 0.875, 0.1363], ["Ga", 0.9991, 0.0027, 0.0905], ["Ga", 0.257, 0.246, 0.0885], ["Ga", 0.0013, 0.4954, 0.0928], ["Ga", 0.2484, 0.7597, 0.0893], ["Ga", 0.4961, 0.9984, 0.0891], ["Ga", 0.7495, 0.2481, 0.0919], ["Ga", 0.5028, 0.497, 0.0889], ["Ga", 0.7459, 0.7477, 0.0909], ["Sb", 0.1172, 0.3693, 0.0458], ["Sb", 0.3717, 0.1159, 0.0392], ["Sb", 0.1298, 0.8995, 0.0408], ["Sb", 0.3674, 0.625, 0.0452], ["Sb", 0.6371, 0.3704, 0.0431], ["Sb", 0.8701, 0.1242, 0.0454], ["Sb", 0.6119, 0.859, 0.0442], ["Sb", 0.8662, 0.6086, 0.0489], ["Ga", 0.98, 0.2612, 0.9971], ["Ga", 0.1854, 0.0793, 0.9855], ["Ga", 0.0102, 0.735, 0.018], ["Ga", 0.2132, 0.5266, 0.0049], ["Ga", 0.5378, 0.2135, 0.0021], ["Ga", 0.7367, 0.9929, 0.0056], ["Ga", 0.4785, 0.7442, 0.9947], ["Ga", 0.7954, 0.4596, 0.9963], ["O", 0.1355, 0.0996, 0.5762], ["O", 0.2933, 0.5942, 0.7449], ["O", 0.6091, 0.0426, 0.8978], ["Ta", 0.7016, 0.8814, 0.8238], ["O", 0.3091, 0.3303, 0.8077], ["O", 0.3676, 0.5908, 0.8464], ["O", 0.9675, 0.5071, 0.8602], ["O", 0.0405, 0.9047, 0.8185], ["Ta", 0.0412, 0.3831, 0.5613], ["O", 0.2039, 0.9211, 0.8725], ["O", 0.0435, 0.9702, 0.5016], ["O", 0.3864, 0.0125, 0.8807], ["O", 0.4347, 0.5649, 0.6799], ["O", 0.6969, 0.2563, 0.8854], ["O", 0.4509, 0.0495, 0.7949], ["O", 0.6955, 0.713, 0.5102], ["Ta", 0.8383, 0.2489, 0.8496], ["Ta", 0.4206, 0.7853, 0.5321], ["O", 0.7712, 0.9131, 0.9601], ["Ta", 0.2952, 0.8675, 0.9263], ["O", 0.9452, 0.7681, 0.9676], ["O", 0.1218, 0.2892, 0.7665], ["Ta", 0.6645, 0.1552, 0.9298], ["Ta", 0.1917, 0.6363, 0.5808], ["Ta", 0.0297, 0.8261, 0.5189], ["O", 0.9959, 0.3781, 0.7013], ["O", 0.0832, 0.3444, 0.9424], ["O", 0.5072, 0.0695, 0.49], ["Ta", 0.2678, 0.845, 0.6565], ["O", 0.9825, 0.1624, 0.7265], ["O", 0.0405, 0.4727, 0.5166], ["O", 0.0949, 0.5226, 0.6015], ["O", 0.518, 0.1959, 0.8499], ["O", 0.1852, 0.0925, 0.7424], ["Ta", 0.6371, 0.5961, 0.9221], ["Ta", 0.8441, 0.8236, 0.9245], ["O", 0.5278, 0.3763, 0.7125], ["Ta", 0.0352, 0.5572, 0.8152], ["O", 0.6175, 0.1979, 0.7531], ["O", 0.3588, 0.2454, 0.74], ["Ta", 0.3935, 0.3155, 0.6895], ["O", 0.3252, 0.8029, 0.8149], ["Ta", 0.4542, 0.0786, 0.5413], ["O", 0.6301, 0.913, 0.7523], ["O", 0.6352, 0.4709, 0.8832], ["O", 0.4621, 0.9285, 0.55], ["O", 0.2174, 0.3943, 0.8837], ["O", 0.4841, 0.4914, 0.552], ["O", 0.8982, 0.3707, 0.9703], ["O", 0.3749, 0.8645, 0.4789], ["O", 0.5889, 0.1361, 0.5645], ["Ta", 0.0693, 0.047, 0.7101], ["O", 0.6101, 0.524, 0.4862], ["O", 0.5423, 0.8724, 0.8387], ["O", 0.9048, 0.7859, 0.494], ["O", 0.9991, 0.9218, 0.7303], ["O", 0.9144, 0.3212, 0.8887], ["O", 0.5748, 0.6692, 0.8722], ["O", 0.0391, 0.3339, 0.6213], ["O", 0.4396, 0.2788, 0.5564], ["O", 0.6661, 0.5012, 0.652], ["O", 0.4534, 0.3308, 0.6373], ["O", 0.6082, 0.6807, 0.7106], ["O", 0.028, 0.0439, 0.654], ["O", 0.232, 0.2232, 0.9783], ["Ta", 0.4396, 0.0695, 0.6539], ["O", 0.3831, 0.8433, 0.9694], ["O", 0.2554, 0.6745, 0.634], ["O", 0.8681, 0.374, 0.472], ["Ta", 0.545, 0.2491, 0.5992], ["Ta", 0.4536, 0.7182, 0.8474], ["O", 0.7207, 0.3171, 0.8169], ["O", 0.0891, 0.1257, 0.8886], ["O", 0.1755, 0.5058, 0.8149], ["Ta", 0.5825, 0.527, 0.6949], ["O", 0.197, 0.9455, 0.686], ["Ta", 0.6582, 0.3483, 0.7629], ["Ta", 0.246, 0.2121, 0.7764], ["O", 0.8694, 0.1089, 0.8663], ["O", 0.883, 0.4068, 0.5729], ["O", 0.8064, 0.3236, 0.7457], ["O", 0.2872, 0.4491, 0.9639], ["Ta", 0.022, 0.4528, 0.6534], ["Ta", 0.9706, 0.8383, 0.777], ["O", 0.8813, 0.5036, 0.6426], ["O", 0.0771, 0.7158, 0.5606], ["O", 0.4364, 0.3911, 0.8706], ["O", 0.9211, 0.5644, 0.9419], ["O", 0.1817, 0.8819, 0.6111], ["O", 0.5295, 0.6566, 0.9537], ["Ta", 0.0506, 0.6768, 0.9338], ["O", 0.126, 0.5527, 0.6802], ["Ta", 0.513, 0.0457, 0.8517], ["O", 0.1789, 0.7738, 0.9338], ["O", 0.4008, 0.9114, 0.6494], ["Ta", 0.7681, 0.4565, 0.6043], ["O", 0.139, 0.1556, 0.4743], ["O", 0.6694, 0.4924, 0.7405], ["Ta", 0.363, 0.4125, 0.5346], ["O", 0.6707, 0.7448, 0.7962], ["Ta", 0.2352, 0.3274, 0.938], ["Ta", 0.9818, 0.4463, 0.9173], ["Ta", 0.1731, 0.8231, 0.831], ["O", 0.299, 0.2109, 0.9034], ["Ta", 0.1816, 0.1954, 0.5297], ["O", 0.105, 0.6334, 0.9898], ["O", 0.4664, 0.6692, 0.4977], ["O", 0.3868, 0.4484, 0.4827], ["O", 0.8191, 0.1482, 0.9413], ["O", 0.2656, 0.5324, 0.5508], ["Ta", 0.2752, 0.581, 0.6879], ["O", 0.2947, 0.749, 0.5578], ["Ta", 0.2369, 0.0911, 0.8795], ["O", 0.9519, 0.9518, 0.9185], ["Ta", 0.3051, 0.4427, 0.8442], ["O", 0.107, 0.5446, 0.9146], ["Ta", 0.5609, 0.0559, 0.7581], ["O", 0.9742, 0.6877, 0.7857], ["O", 0.4088, 0.0977, 0.6009], ["O", 0.6575, 0.0321, 0.8153], ["O", 0.2404, 0.1229, 0.8244], ["O", 0.7088, 0.5582, 0.5716], ["Ta", 0.9628, 0.3143, 0.7524], ["O", 0.6402, 0.0983, 0.9846], ["O", 0.979, 0.4578, 0.7781], ["O", 0.2371, 0.0128, 0.9384], ["O", 0.2681, 0.7441, 0.7013], ["O", 0.2813, 0.2872, 0.4983], ["O", 0.7471, 0.7019, 0.9238], ["O", 0.9288, 0.2526, 0.8055], ["O", 0.8331, 0.8844, 0.7893], ["O", 0.2838, 0.4176, 0.6872], ["O", 0.3791, 0.784, 0.89], ["O", 0.5555, 0.2505, 0.9473], ["O", 0.7014, 0.5034, 0.9581], ["O", 0.5689, 0.1494, 0.6453], ["Ta", 0.074, 0.9896, 0.6037], ["O", 0.0332, 0.1318, 0.9675], ["O", 0.0279, 0.249, 0.5363], ["O", 0.9639, 0.7456, 0.8953], ["Ta", 0.5999, 0.6097, 0.5323], ["O", 0.1451, 0.771, 0.4885], ["O", 0.7716, 0.8665, 0.8713], ["Ta", 0.5789, 0.3515, 0.8552], ["O", 0.9847, 0.9103, 0.572], ["O", 0.1243, 0.6917, 0.8458], ["Ta", 0.5713, 0.7672, 0.7534], ["O", 0.4662, 0.6865, 0.7857], ["O", 0.3024, 0.095, 0.5307], ["O", 0.3402, 0.1726, 0.6711], ["O", 0.2019, 0.3301, 0.5613], ["Ta", 0.3169, 0.7435, 0.7597], ["O", 0.5265, 0.722, 0.5652], ["O", 0.1698, 0.8005, 0.771], ["O", 0.6739, 0.3334, 0.5998], ["O", 0.4932, 0.0442, 0.7099], ["O", 0.551, 0.3986, 0.8017], ["Ta", 0.9546, 0.0967, 0.9175], ["O", 0.4289, 0.8303, 0.7374]]}, "definitions": "The barrier for holes is the channel's valence edge less the insulator's, and that for electrons is the insulator's conduction edge less the channel's. By our own rule, the glass's valence edge passes over one filled level for every 20 anions, which in oxides usually puts it 0.2 to 0.7 eV under the highest, and with nitrogen can put it further. Its conduction edge passes over up to as many empty levels that are spread over fewer than ten atoms.", "run_times": ["r²SCAN and HSE06 on the channel's crystal in our DFT code (8 atoms): 64 s on 16 vCPUs (AMD EPYC).", "melt, quench and vibrations of the glass with PET-MAD, 6 runs (98 atoms): 900 to 1,981 s each on 4 vCPUs (AMD EPYC, Intel Xeon).", "r²SCAN relaxation of the glass in our DFT code, 6 runs (98 atoms): 135 to 507 s each on 16 vCPUs (AMD EPYC, Intel Xeon).", "levels of the glass in our DFT code, once with HSE06 and twice with dielectric-dependent PBE0, 6 runs (98 atoms): 205 to 414 s each on 16 vCPUs (AMD EPYC).", "melt and quench of the insulator on the channel with PET-MAD, 10 runs (247 atoms): 1,082 to 1,344 s each on 16 vCPUs (AMD EPYC).", "r²SCAN relaxation of the stack in our DFT code, 10 runs (247 atoms): 300 to 1,404 s each on 16 vCPUs (AMD EPYC, Intel Xeon)."]}